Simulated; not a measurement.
{"formula": "Bi3InSn2Se8", "space_group": "C2/m", "property": "point defect", "of": {"defect": "N on Se's site", "site": ["Se", "4i", 0.3397, 0, 0.3209]}, "method": {"name": "DD-RSH-CAM supercell at one k-point, with the atoms held where r²SCAN+rVV10 left them after a search in PBEsol, and corrected for its size", "program": "VASP 6.6.1, with our DFT code for the band gap and the permittivities, and pydefect 0.10.1 for the correction", "known_error": "Four deep acceptors' levels were 0.4 to 1.2 eV deeper than measured."}, "notes": ["Charges from +1 to −1 were calculated, in a supercell of 70 atoms whose images lie 12.4 Å apart. There, at one mean-value k-point, away from Γ, VASP relaxed twelve defect structures with PBEsol, and then, with r²SCAN+rVV10, the best at each charge that the defect held. A relaxation stops, often at its first step in the second functional, once it is predicted to gain under 4 meV more in the first or 8 meV in the second, and that gain is counted. One that runs out of steps may have up to 50 meV left. The size correction (after Kumagai and Oba) uses a static permittivity of 26 to 69 by axis. Of three sites it is on the one that is lowest at a charge of −1, by 0.29 and 0.80 eV in PBEsol. Its other charges were started only there, and on another site its levels may differ. Of the four sites that Se has, only three were calculated.", "VASP then ran DD-RSH-CAM on two of the defect's structures and on the perfect cell, with the atoms held. Those are the states that were stable in r²SCAN or might become so, and the hybrid hasn't tested any other charge. The valence-band top is the perfect cell's highest level, moved by r²SCAN's step from its k-point to the true top, and the gap of 0.6 eV is DD-RSH-CAM's by our DFT code. Spin–orbit coupling is left out, and may narrow that gap by up to about 1 eV. DD-RSH-CAM's share of exact exchange falls from 100% at short range to 7% at long range, which is the inverse of the crystal's electronic permittivity, and is half way between at 0.4 Å.", "Only the nearest neighbours are listed, so longer bonds may be left out.", "A shallow level's depth isn't the hybrid's own, since the model takes its mass and permittivity from the study in r²SCAN.", "The remaining notes are on the crystal's structure and ground state.", "Without spin–orbit coupling, the gap in r²SCAN+rVV10 of a compound of Pb, Bi or Po can be far wider than the real one, as it is in PbTe and Bi₂Te₃.", "With spin–orbit coupling a gap in r²SCAN+rVV10 is usually too narrow, so it needn't be nearer the real one than the gap without."], "caution": "Some of these results are doubtful; see the notes after them.", "structure": {"cell": {"a": 13.636, "b": 4.123, "c": 15.429, "beta": 114.09}, "sites": [["Bi", "2a", 0, 0, 0], ["Bi", "4i", 0.3495, 0, 0.1396], ["In", "2d", 0, 0.5, 0.5], ["Sn", "4i", 0.2819, 0, 0.6428], ["Se", "4i", 0.0028, 0, 0.1918], ["Se", "4i", 0.1184, 0, 0.4648], ["Se", "4i", 0.3354, 0, 0.9365], ["Se", "4i", 0.3397, 0, 0.3209]], "relaxed_in": "r²SCAN+rVV10", "starting_structure": "a calculated one from the Open Quantum Materials Database"}, "values": {"host_band_gap_eV": 0.6, "stable_charges": [0, -1], "transition_levels": [{"charges": "0/-1", "above_valence_band_eV": 0.0, "below_conduction_band_eV": 0.6, "kind": "shallow acceptor"}]}, "ground_state": {"method": "r²SCAN+rVV10", "program": "our DFT code", "energy_above_hull_meV_per_atom": 8, "magnetic_order": "none"}, "notes_on_the_results": {"notes": ["As the Fermi level rises through the gap, the defect's charge goes from 0 to −1. (0/−1) is shallow: no deeper state of its hole was found, and a hydrogen-like model with a calculated band mass of 0.56 free-electron masses binds it by under 0.01 eV. No positive state was found to be stable in the gap.", "Counting from the valence-band top, the study from r²SCAN+rVV10's energies, in HSE06's gap of 0.7 eV, has (0/−1) shallow, under 0.01 eV from the valence-band top by a hydrogen-like model.", "At a charge of −1, it has 1 Bi at 2.26 Å, 1 In at 2.27 Å and 2 Sn at 2.31 Å, where Se had 1 In at 2.74 Å, 2 Sn at 2.84 Å and 1 Bi at 2.85 Å, and one Bi atom has moved 0.7 Å towards the defect's site.", "In DD-RSH-CAM some of the charge is in a band at a charge of 0, so that state is left out.", "These further numbers aren't settled. A state at a charge of 0 isn't counted, since some of the charge is in a band. If it is counted, then by DD-RSH-CAM's own states, at 0 and −1, (0/−1) lies 0.04 eV above the valence-band top. The energy of so spread a hole depends on the cell. At its one k-point, the perfect crystal's highest filled level lies 0.09 eV below the valence-band top, and the hole gains up to 0.10 eV by exchange with itself.", "The remaining notes are on the crystal's structure and ground state.", "Spin–orbit coupling takes the ground state's density of states at the Fermi level from 0.00 to 0.03 per eV per atom."]}, "run_times": {"this_property": ["Our DFT code, r²SCAN DFPT permittivity and Born charges with their ground state (14 atoms, 135 k-points, 270-point k-mesh for the density and further k-points of its own for the field's response): 10 s on one H100 GPU.", "Our DFT code, RPA@r²SCAN dielectric matrix at one q-point with its ground state (14 atoms, 3 k-points, 1,652 empty bands, 150 eV screening cutoff): 57 s on 16 vCPUs (AMD EPYC).", "Our DFT code, DD-RSH-CAM single point (14 atoms, 40 k-points): 2.7 min on 32 vCPUs (AMD EPYC).", "Our DFT code, DD-RSH-CAM's screened stand-in single point with band energies (14 atoms, 40 k-points, bands at 4 k-points): 4.2 min on 32 vCPUs (Intel Xeon).", "Our DFT code, r²SCAN single point (14 atoms, 36 k-points): 12 s on 4 vCPUs (AMD EPYC).", "Our DFT code, r²SCAN single point (14 atoms, 135 k-points): 10 s on 16 vCPUs (Intel Xeon).", "Our DFT code, r²SCAN single point with band energies, 3 runs (14 atoms, 80 k-points): from 26 s (bands at 10 k-points) to 75 s (bands at 98 k-points) on 4 vCPUs (Intel Xeon), summing to 2.2 min.", "Our DFT code, r²SCAN single point with band energies, 3 runs (14 atoms): from 7 s (64 k-points, bands at 4 k-points) to 15 s (80 k-points, bands at 10 k-points) on 16 vCPUs, summing to 32 s.", "Our DFT code, HSE06 single point with band energies (14 atoms, 40 k-points, bands at 4 k-points): 3.2 min on 32 vCPUs (AMD EPYC).", "Our DFT code, r²SCAN DFPT Γ-point phonons, permittivity and Born charges with their ground state (14 atoms, 135 k-points, 270-point k-mesh for the density and further k-points of its own for the field's response): 5.9 min on 16 vCPUs (AMD EPYC).", "pydefect, finite-size charge corrections, 12 runs: 2 to 3 s each on 4 vCPUs (AMD EPYC), summing to 28 s.", "Its runs, timed or not, include those on the perfect crystal, and the semilocal search for the defect's structures."]}}